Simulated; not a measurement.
{"formula": "NdVO4", "space_group": "I4_1/amd", "property": "relaxed structure and ground state", "method": {"name": "PBEsol", "program": "our DFT code", "in_general": "The crystal is relaxed with density functional theory in our DFT code, a plane-wave PAW code, using PBEsol, a GGA functional, with spin. DFT starts from a learned potential's guess (PET-MAD or PET-OMat) where that lies near the starting structure, and from the starting structure too where the guess goes far. A few collinear magnetic orders are tried wherever a moment survives, and the relaxation keeps the starting symmetry unless such an order lowers it. All this is at 0 K, for perfectly ordered crystals, without zero-point energy, spin–orbit coupling, a Hubbard U or long-range dispersion forces.", "caveats": ["Holding 4f in the core can leave false steps in formation energy against La and Lu, which keep it in the valence. We haven't measured them in PBEsol. A frozen 4f shell overstates the lanthanides' contraction. In our r²SCAN tests against measured cells, insulators' volumes were typically 2% too large with Pr or Nd and 1 to 2% too small with Dy to Tm, against 0.5% too large with Y, La or Lu.", "Our PAW files hold the 4f electrons of Nd in the core, as those of a trivalent ion, so its 4f moments and levels are left out unless a method treats that shell by name."]}, "notes": ["Nd is calculated as trivalent, with its 4f electrons held in the core, so their moment and levels are left out. Its PAW file is pslibrary's, regenerated by Quantum ESPRESSO 7.5's atomic code with an added f projector that was set by agreement with VASP.", "Holding 4f in the core can leave false steps in formation energy against La and Lu, which keep it in the valence. We haven't measured them in PBEsol. A frozen 4f shell overstates the lanthanides' contraction. In our r²SCAN tests against measured cells, insulators' volumes were typically 2% too large with Pr or Nd and 1 to 2% too small with Dy to Tm, against 0.5% too large with Y, La or Lu."], "values": {"volume_Å3_per_atom": 14.34, "density_g_per_cm3": 5.0, "formation_energy_eV_per_atom": -3.04, "band_gap_eV": 2.97, "least_direct_gap_eV": 2.97, "magnetic_order_without_4f_moments": "none"}, "structure": {"origin_choice": 2, "cell": {"a": 7.338, "c": 6.39}, "sites": [["Nd", "4a", 0, 0.75, 0.125], ["V", "4b", 0, 0.25, 0.375], ["O", "16h", 0, 0.0703, 0.2048]], "relaxed_in": "PBEsol", "starting_structure": "a measured one from the Crystallography Open Database", "before_relaxation": {"space_group": "I4_1/amd", "origin_choice": 2, "cell": {"a": 7.33, "c": 6.43}, "sites": [["Nd", "4a", 0, 0.75, 0.125], ["V", "4b", 0, 0.25, 0.375], ["O", "16h", 0, 0.06, 0.225]]}}, "measured": ["Measured at an unlisted temperature: a = 7.330 Å and c = 6.430 Å (Milligan and Vernon, Journal of Physical Chemistry 56, 145, 1952; COD 1527827). The relaxed volume is 0.4% smaller. In the measured cell, the relaxed fractional coordinates put every atom within 0.15 Å of its measured place."], "notes_on_the_results": {"notes": ["Relaxed NdVO₄: space group I4_1/amd, 12 atoms in the primitive cell, 14.34 Å³ per atom, 5.00 g/cm³", "Neighbours: Nd has 8 O (4 at 2.41 and 4 at 2.49 Å) [distorted NdO₈ triangular dodecahedron]. V has 4 O at 1.71 Å [VO₄ tetrahedron, angles 101 to 114°]. O has 1 V at 1.71 Å and 2 Nd at 2.41 and 2.49 Å. The shortest Nd–V distance is 3.19 Å.", "DFT ends in this structure both from the starting structure and from a learned potential's guess.", "Formation energy: −3.040 eV per atom, from double hcp Nd (space group P6_3/mmc), bcc V (space group Im-3m) and O₂ molecules.", "Magnetism: no moments survive from a start with parallel spins. Nd's 4f moment is left out, since its 4f electrons are held in the core.", "Band gap (PBEsol): 2.97 eV, direct, at Γ."]}, "run_times": {"this_calculation": ["The learned potential PET-OMat, first guess at the structure, which DFT may not use (12 atoms): 9 s on 4 vCPUs (AMD EPYC).", "Our DFT code, PBEsol single point, 3 runs (12 atoms): from 6 s (45 k-points, spin-polarised) to 7 s (4×4×4 k-mesh, spin-polarised) on 4 vCPUs (AMD EPYC), summing to 19 s.", "Our DFT code, PBEsol relaxation, 2 runs (12 atoms, 5 steps): 10 s (45 k-points) and 10 s (32 k-points) on 4 vCPUs (AMD EPYC).", "Our DFT code, PBEsol single point with band energies, 2 runs (12 atoms, 45 k-points): 2 s (bands at 9 k-points) and 5 s (bands at 60 k-points) on 4 vCPUs (AMD EPYC).", "Together these used 3.7 vCPU-minutes."]}}